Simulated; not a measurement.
{"formula": "La4In5S13", "space_group": "Pbam", "property": "Bader charges", "method": {"name": "r²SCAN, with Bader's analysis of the density", "program": "our DFT code", "known_error": "In our tests on over 100 crystals, our DFT code's and VASP's mean charges of an element differed by 0.01 e in the median, and by about 0.3 e at most, in perchlorates, where our DFT code's match a calculation with all the electrons."}, "notes": ["Sites are numbered by element in the order of the structure's list, and are given only where an element's atoms differ by 0.05 e or more.", "A Bader charge is not an oxidation state: in a salt it's usually smaller, and in an alloy it also counts how the atoms share the space.", "Our own script averages the atoms' charges, and gives any maximum of the density on a bond between two like atoms of a non-metal or metalloid to those atoms.", "Electrons between the atoms, as in an electride, count as an atom's unless the density has a maximum there."], "structure": {"cell": {"a": 11.929, "b": 21.782, "c": 4.026}, "sites": [["La", "4g", 0.0226, 0.3318, 0], ["La", "4g", 0.1676, 0.1549, 0], ["In", "2a", 0, 0, 0], ["In", "4h", 0.1489, 0.8294, 0.5], ["In", "4h", 0.1547, 0.5069, 0.5], ["S", "2c", 0, 0.5, 0], ["S", "4g", 0.1746, 0.764, 0], ["S", "4g", 0.2034, 0.0193, 0], ["S", "4h", -0.0006, 0.0886, 0.5], ["S", "4h", 0.0738, 0.237, 0.5], ["S", "4h", 0.1518, 0.6317, 0.5], ["S", "4h", 0.1675, 0.3875, 0.5]], "relaxed_in": "r²SCAN", "starting_structure": "a calculated one from the Materials Project"}, "values": {"mean_charges_e": {"La": 1.94, "In": 1.36, "S": -1.12}, "charges_of_unlike_sites_e": {"In1": 1.41, "In2": 1.37, "In3": 1.31, "S1": -1.07, "S2": -1.05, "S3": -1.01, "S4": -1.09, "S5": -1.26, "S6": -1.23, "S7": -1.1}, "mean_basin_volumes_Å3": {"La": 20.8, "In": 16.9, "S": 27.3}}, "ground_state": {"method": "r²SCAN", "program": "our DFT code", "energy_above_hull_meV_per_atom": 23, "magnetic_order": "none"}, "notes_on_the_results": {"notes": ["The remaining notes are on the crystal's structure and ground state.", "The ground state's Fermi level lies about 0.9 eV above a gap of about 0.8 eV, with 2 electrons between them for every 44 atoms."]}, "run_times": {"this_property": ["Our DFT code, r²SCAN single point with Bader charges (44 atoms, 96 k-points): 47 s on 16 vCPUs (AMD EPYC)."]}}